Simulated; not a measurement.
{"formula": "VInSn4", "space_group": "P4/mcc", "property": "orbital make-up of the electronic states", "method": {"name": "r²SCAN, with Löwdin's projections of the states", "program": "our DFT code", "known_error": "In our tests on 61 crystals, our DFT code and VASP agreed within 0.05 eV on a centre and 1 point on a share nine times in ten, but another choice of orbitals often changes a share by 10 to 60% of itself, and typically moves a centre by 0.1 eV, or by 0.3 for an early metal's d and 0.7 for a metal's p."}, "notes": ["Our DFT code projects the states on free atoms' orbitals, made orthogonal by Löwdin's method, and our own script averages over energy, so counts and shares are approximate.", "A shell's centre is the mean energy of the middle 80% of its filled states, over all its element's atoms, and its marks are the means around their 10% and 90% points. Its count includes its share of the bonds, so a formally empty shell has one too.", "Energies are from the Fermi level, and states are counted down to −17 eV. A shell may have gaps between its marks, so its centre is a mean and needn't be a level. Weight in a distant band can pull a mark far out, and the centre too.", "Densities of states are of both spins, and are converged to about 5%, except beside narrow peaks and in dips. Those at the Fermi level are averaged over about 0.1 eV, so beside a steep edge they take in its tail.", "The rest of the states lies in shells that aren't named, such as most elements' outer s, or in no orbital, as between the atoms. Most metals' empty p shells aren't projected on, so their neighbours' counts and shares take in part of that weight.", "These states are calculated without spin–orbit coupling, which would split In 5p and Sn 5p.", "The remaining notes are on the crystal's structure and ground state.", "r²SCAN puts grey tin, the reference for Sn, about 0.1 eV per atom too far below white tin, the metal (against the real difference in Mehl et al., arXiv:2010.07168). So a metal's formation energy can be about 0.1 eV too high for each Sn atom, as our fit to measured intermetallics also finds, with a wide scatter. That changes its energy above the hull only where elemental Sn is a competing phase.", "r²SCAN can give a metal moments that are too large, or that the real one lacks, and can choose the wrong order."], "structure": {"cell": {"a": 7.062, "c": 5.849}, "sites": [["V", "2a", 0, 0, 0.25], ["In", "2c", 0.5, 0.5, 0.25], ["Sn", "8m", 0.1137, 0.3232, 0]], "relaxed_in": "r²SCAN", "starting_structure": "a calculated one from the Alexandria database"}, "values": {"filled_shells": {"V 3d": {"electrons_per_atom": 4.0, "centre_eV": -1.55, "lower_mark_eV": -4.2, "upper_mark_eV": -0.5}, "In 5s": {"electrons_per_atom": 1.3, "centre_eV": -4.81, "lower_mark_eV": -8.7, "upper_mark_eV": -0.8}, "In 5p": {"electrons_per_atom": 1.8, "centre_eV": -4.11, "lower_mark_eV": -8.9, "upper_mark_eV": -1.0}, "Sn 5s": {"electrons_per_atom": 1.5, "centre_eV": -6.95, "lower_mark_eV": -9.8, "upper_mark_eV": -2.5}, "Sn 5p": {"electrons_per_atom": 2.5, "centre_eV": -3.03, "lower_mark_eV": -7.9, "upper_mark_eV": -0.7}}, "states_at_the_fermi_level_per_eV_per_atom": 0.43, "mean_states_per_eV_per_atom_in_ranges_from_the_fermi_level": {"−1.5 to 0 eV": 0.65, "−0.3 to 0 eV": 0.4, "0 to 0.3 eV": 0.42, "0 to 1.5 eV": 0.62}, "shares_at_the_fermi_level_percent": {"Sn 5p": 47, "V 3d": 29, "Sn 5s": 11, "In 5p": 5, "In 5s": 4, "the rest": 3}, "states_at_the_fermi_level_per_eV_per_atom_of_its_element": {"V 3d": 0.75, "In 5s": 0.11, "In 5p": 0.14, "Sn 5s": 0.069, "Sn 5p": 0.3}}, "ground_state": {"method": "r²SCAN", "program": "our DFT code", "energy_above_hull_meV_per_atom": 114, "magnetic_order": "antiferromagnetic"}, "notes_on_the_results": {"notes": ["Within 1.5 eV of the Fermi level the density of states, per eV and atom and averaged over about 0.1 eV, is highest (0.86) at −1.40 eV. It stays above half of that from −2.58 to −0.28 eV, which reaches beyond those 1.5 eV. Within 1.5 eV of the Fermi level it is lowest (0.38) at −0.15 eV."]}, "run_times": {"this_property": ["Our DFT code, r²SCAN single point with density of states (12 atoms, 150 k-points, 1,100-point k-mesh for the density of states, spin-polarised): 2.2 min on 16 vCPUs (Intel Xeon)."]}}